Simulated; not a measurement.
{"formula": "Hf2ZrPt4Sb4", "space_group": "I-42m", "property": "Raman spectrum", "method": {"name": "harmonic modes at Γ, from force constants, Born charges and Raman tensors by perturbation theory in r²SCAN, with Placzek's formula for a powder's areas at 532 nm and 300 K, off resonance", "program": "The DFT code, with our own scripts for the modes, their symmetries and their areas", "known_error": "In our tests on 40 insulators, half of 110 measured Raman lines were met within 1.4%, and nine in ten within 7%; the line of largest area was the one that is measured strongest in 8 of 10 crystals (whose spectra we took from memory), and no efficiency was set against a measured one."}, "notes": ["Strongest means of largest area. Widths aren't calculated, and a narrow line may stand taller.", "Only a few kinds of bond are examined in naming a mode's motion, so it may also stretch others.", "Polar modes are given at their transverse frequencies, with only the Raman area that is scattered within about 15 cm⁻¹ of those. Their longitudinal and oblique waves scatter at other frequencies, and are left out of the lines, the total and the shares.", "Stability away from Γ wasn't calculated.", "The values leave out spin–orbit coupling.", "The remaining notes are on the crystal's structure and ground state.", "The gap in r²SCAN is typically 20 to 30% too narrow, by our tests.", "With spin–orbit coupling a gap in r²SCAN is usually too narrow, so it needn't be nearer the real one than the gap without."], "caution": "Some of these results are doubtful; see the notes after them.", "values": {"lines_allowed_by_symmetry": 19, "strongest_line_cm-1": 165, "strongest_line_percent_of_area": 33, "strongest_line_efficiency_1e-9_per_cm_per_sr": 2200, "total_efficiency_1e-9_per_cm_per_sr": 6500, "lines": [{"frequency_cm-1": 92, "symmetry": "E", "area_percent_of_strongest": 26, "kinetic_energy_and_motion": "Pt 61%, Sb 29%"}, {"frequency_cm-1": 97, "symmetry": "B1", "area_percent_of_strongest": 5, "kinetic_energy_and_motion": "Pt 77%, Hf 23%"}, {"frequency_cm-1": 97, "symmetry": "E", "area_percent_of_strongest": "<1", "kinetic_energy_and_motion": "Pt 83%"}, {"frequency_cm-1": 102, "symmetry": "A1", "area_percent_of_strongest": 7, "kinetic_energy_and_motion": "Pt 54%, Sb 46%"}, {"frequency_cm-1": 109, "symmetry": "E", "area_percent_of_strongest": "<1", "kinetic_energy_and_motion": "Sb 57%, Pt 21%, Hf 20%"}, {"frequency_cm-1": 115, "symmetry": "B2", "area_percent_of_strongest": 13, "kinetic_energy_and_motion": "Sb 48%, Hf 29%, Pt 21%"}, {"frequency_cm-1": 119, "symmetry": "E", "area_percent_of_strongest": "<1", "kinetic_energy_and_motion": "Sb 51%, Hf 45%"}, {"frequency_cm-1": 124, "symmetry": "B2", "area_percent_of_strongest": "<1", "kinetic_energy_and_motion": "Pt 76%"}, {"frequency_cm-1": 132, "symmetry": "E", "area_percent_of_strongest": "<1", "kinetic_energy_and_motion": "Sb 55%, Hf 31%"}, {"frequency_cm-1": 135, "symmetry": "A1", "area_percent_of_strongest": 8, "kinetic_energy_and_motion": "Pt 98%"}, {"frequency_cm-1": 155, "symmetry": "B1", "area_percent_of_strongest": 5, "kinetic_energy_and_motion": "Hf 77%, Pt 23%"}, {"frequency_cm-1": 162, "symmetry": "A1", "area_percent_of_strongest": 34, "kinetic_energy_and_motion": "Sb 52%, Pt 48%; stretches Pt–Sb"}, {"frequency_cm-1": 163, "symmetry": "B2", "area_percent_of_strongest": 41, "kinetic_energy_and_motion": "Sb 61%, Pt 38%; stretches Pt–Sb"}, {"frequency_cm-1": 165, "symmetry": "E", "area_percent_of_strongest": 100, "kinetic_energy_and_motion": "Pt 50%, Sb 28%, Hf 21%; stretches Pt–Sb"}, {"frequency_cm-1": 178, "symmetry": "E", "area_percent_of_strongest": "<1", "kinetic_energy_and_motion": "Sb 57%, Hf 23%, Pt 15%; stretches Pt–Sb"}, {"frequency_cm-1": 181, "symmetry": "B2", "area_percent_of_strongest": 31, "kinetic_energy_and_motion": "Sb 39%, Hf 37%"}, {"frequency_cm-1": 203, "symmetry": "E", "area_percent_of_strongest": 2, "kinetic_energy_and_motion": "Sb 66%, Hf 24%; stretches Pt–Sb"}, {"frequency_cm-1": 214, "symmetry": "B2", "area_percent_of_strongest": 6, "kinetic_energy_and_motion": "Zr 73%, Sb 17%"}, {"frequency_cm-1": 221, "symmetry": "E", "area_percent_of_strongest": 24, "kinetic_energy_and_motion": "Zr 69%, Sb 20%"}], "optical_modes_by_where_symmetry_allows_them": {"Raman": "3A1 + 2B1", "Raman and infrared": "5B2 + 9E", "neither Raman nor infrared": "2A2"}, "mean_electronic_permittivity": 15.6}, "structure": {"cell": {"a": 6.371, "c": 12.482}, "sites": [["Hf", "4d", 0, 0.5, 0.25], ["Zr", "2a", 0, 0, 0], ["Pt", "8i", 0.2358, 0.2358, 0.1321], ["Sb", "4c", 0, 0.5, 0], ["Sb", "4e", 0, 0, 0.2662]], "relaxed_in": "r²SCAN", "starting_structure": "a calculated one from the Open Quantum Materials Database"}, "ground_state": {"method": "r²SCAN", "program": "dft", "energy_above_hull_meV_per_atom": 0, "magnetic_order": "none"}, "notes_on_the_results": {"notes": ["For the three strongest lines, the sites with at least 15% of the kinetic energy are: Pt (50%), Sb1 (23%) and Hf (21%) in the E line at 165 cm⁻¹; Pt (38%), Sb1 (37%) and Sb2 (24%) in the B2 line at 163 cm⁻¹; Sb2 (52%) and Pt (48%) in the A1 line at 162 cm⁻¹. An element's sites are numbered in the structure's order.", "With a least direct gap of only 1.51 eV in r²SCAN, the Raman strengths are rough, and in our test a gap of 1.2 eV gave ZnO the wrong strongest line. They grow fast as a gap narrows, so any error in the gap shows in them, and a laser of 2.33 eV that is near the real gap, or above it, gives other strengths, by resonance."]}, "run_times": {"this_property": ["r²SCAN DFPT Γ-point phonons, permittivity and Born charges with their ground state (11 atoms, 75 k-points, further k-points of its own for the field's response): 86 s on 16 vCPUs (AMD EPYC).", "r²SCAN DFPT Raman tensors and χ⁽²⁾ with their ground state (11 atoms, 4×4×4 k-mesh, 7×7×7 k-mesh for the density and further k-points of its own for the field's response): 1.7 min on 16 vCPUs (AMD EPYC).", "Together these used 50 vCPU-minutes."]}}